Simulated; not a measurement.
{"formula": "HfZr4C4", "space_group": "I4/m", "property": "optical response and colour of a metal", "method": {"name": "r²SCAN", "program": "dft", "known_error": "In our tests on 21 metals, its reflectance near 633 nm missed the measured one by 4 percentage points in the median, but by 19 to 28 in copper, TiN and AuAl₂, and in an earlier test by 38 in VN."}, "notes": ["The spectrum is that of independent particles, without local fields or spin–orbit coupling. The free electrons' damping isn't calculated, but taken as 0.1 eV. The transitions between bands are smeared by 0.1 eV, and their lifetimes, which would smooth peaks and dips, are left out.", "A reflectance is a flat surface's at normal incidence, and the colour is that of its mirror reflection in daylight. They and ε are means over polarisations. The film is free-standing and has that mean ε, and the sunlight is AM1.5G. The sphere is far smaller than the wavelength, and a value for a range is a mean over photon energy.", "The lowest plasmon is taken as the first energy at which ε₁ rises through zero with an ε₂ under 2, or under 5 if that zero is sharp. The strongest peak of energy loss can lie far higher. Over 8 eV ε₁ often grazes zero, so the plasmon can be many eV wide, and another zero could have counted. Its energy hasn't been tested against measurement."], "structure": {"cell": {"a": 7.446, "c": 4.696}, "sites": [["Hf", "2a", 0, 0, 0], ["Zr", "8h", 0.1883, 0.3904, 0], ["C", "8h", 0.0964, 0.705, 0]], "relaxed_in": "r²SCAN", "starting_structure": "a calculated one from the Alexandria database"}, "values": {"unscreened_plasma_energy_of_free_electrons_eV": 3.39, "polarisation_of_plasmon_and_onset": "none, as they are those of the mean ε", "lowest_plasmon_eV": 19.61, "interband_onset_eV": null, "reflectance_percent": {"450 nm": 41, "550 nm": 45, "633 nm": 45, "650 nm": 46}, "permittivity_at_633_nm": {"ε1": 4.0, "ε2": 15}, "interband_ε2": {"0.5 eV": 32, "0.75 eV": 22, "1 eV": 15, "1.25 eV": 18, "1.5 eV": 17, "2 eV": 14, "3 eV": 10, "5 eV": 8.4}, "colour_CIELAB": {"L*": 73, "a*": -2, "b*": 4, "C*": 4}, "sunlight_absorbed_by_an_opaque_piece_percent": 53, "daylight_through_a_10_nm_film_percent": 30, "width_of_hyperbolic_range_eV": 0.0, "absorption_of_a_small_sphere_in_water_um2_per_um3": {"400 to 700 nm": 16, "700 to 1350 nm": 6.0}, "mean_interband_ε2_from_800_to_2500_nm": 19}, "ground_state": {"method": "r²SCAN", "program": "dft", "energy_above_hull_meV_per_atom": 36, "magnetic_order": "none"}, "notes_on_the_results": {"notes": ["The mean ε₁ first rises through zero at 0.91 eV, but with an ε₂ of 18 that is too damped to count as a plasmon. The lowest zero that is sharp, or has little loss, is the plasmon at 19.61 eV.", "The mean ε₂ of the transitions between bands is already over 1 at 0.3 eV, the lowest energy that is looked at, so no onset is given. A clear window, in which it stays under 1 just above the plasmon, is looked for only where the plasmon lies under 5 eV.", "At 633 nm, by axis, ε is 5.1 + 13i across c and 1.8 + 20i along c. Depending on the polarisation, it reflects 41% across c and 52% along c, a contrast of 11 points.", "The absorption of a small sphere of it in water has no strong, clear peak between 0.5 and 5 eV, but rises to 42 μm² per μm³ by 5 eV. The sphere's plasmon needs ε₁ near −3.5 and a small ε₂.", "From 6.42 eV to 6.94 eV, ε₁ is negative for one polarisation and positive for another, and that is the widest of several such stretches. But to count as hyperbolic it has to be larger in size than ε₂ in both, and no such range is 0.05 eV wide. Within that stretch it comes nearest at 6.76 eV, where ε is 0.81 + 8.3i across c and −0.29 + 7.2i along c."]}, "run_times": {"this_property": ["r²SCAN single point with independent-particle optics (9 atoms, 500 k-points, 66 empty bands): 8.5 min on 4 vCPUs (AMD EPYC)."]}}